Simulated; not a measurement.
{"formula": "C28H18N4O8Zn2", "space_group": "P-1", "property": "spin–orbit splittings at the band edges", "method": {"name": "r²SCAN with spin–orbit coupling", "program": "dft", "known_error": "In our tests on 11 semiconductors with no atom heavier than tellurium, r²SCAN's split-off energies were typically 5% under the measured ones (in Carrier and Wei, arXiv:cond-mat/0403409), while its gaps are usually too narrow, and its spin splittings have had only one test against measurement (Sakano et al., arXiv:1205.3005)."}, "notes": ["The bands, and so the gap, were made self-consistent with spin–orbit coupling, with no atom moved.", "The crystal has an inversion, which with time reversal keeps every level twofold, so no band's spins are split.", "Coordinates of k are in the reciprocal axes of the conventional cell.", "The remaining notes are on the crystal's structure and ground state.", "The gap in r²SCAN+rVV10 is typically 20 to 30% too narrow, by our tests."], "caution": "The crystal's structure or ground state is in some doubt; see the notes after the results.", "values": {"r²SCAN_gap_without_the_coupling_eV": 3.23, "r²SCAN_gap_with_the_coupling_eV": 3.23, "valence_top_at": "near k = (0.25, 0.08, −0.21)", "conduction_bottom_at": "zone-boundary point k = (0.5, 0, −0.5)", "valence_spin_splitting_meV": 0, "valence_spin_splitting_coefficient_α_eV_Å": 0, "conduction_spin_splitting_meV": 0, "conduction_spin_splitting_coefficient_α_eV_Å": 0}, "structure": {"cell": {"a": 6.819, "b": 7.953, "c": 11.539, "alpha": 100.33, "beta": 96.25, "gamma": 97.45}, "sites": [["N", "2i", 0.1418, 0.394, 0.3458], ["N", "2i", 0.1293, 0.5855, 0.7683], ["H", "2i", 0.0732, 0.641, 0.3168], ["H", "2i", 0.0958, 0.1163, 0.33], ["H", "2i", 0.0717, 0.7348, 0.0709], ["H", "2i", 0.1356, 0.9965, 0.4838], ["H", "2i", 0.204, 0.6407, 0.5383], ["H", "2i", 0.244, 0.8571, 0.8132], ["H", "2i", 0.2852, 0.8494, 0.3144], ["H", "2i", 0.3345, -0.0061, 0.1056], ["H", "2i", 0.479, 0.2642, 0.3242], ["Zn", "2i", 0.342, 0.4881, 0.853], ["C", "2i", 0.0336, 0.5026, 0.2994], ["C", "2i", 0.0414, 0.2276, 0.3054], ["C", "2i", 0.0413, 0.8518, 0.0413], ["C", "2i", 0.1269, 0.7574, 0.7646], ["C", "2i", 0.1467, 0.144, 0.0187], ["C", "2i", 0.1876, -0.0045, 0.0597], ["C", "2i", 0.3008, 0.3009, 0.0432], ["C", "2i", 0.2953, 0.998, 0.4908], ["C", "2i", 0.324, 0.4463, 0.4243], ["C", "2i", 0.3342, 0.5799, 0.5217], ["C", "2i", 0.3262, 0.1899, 0.6911], ["C", "2i", 0.3784, 0.9151, 0.3961], ["C", "2i", 0.416, 0.0848, 0.5951], ["C", "2i", 0.4885, 0.3656, 0.4019], ["O", "2i", 0.1429, 0.1718, 0.6907], ["O", "2i", 0.2643, 0.4319, 1.0012], ["O", "2i", 0.4614, 0.2976, 0.1084], ["O", "2i", 0.4536, 0.301, 0.7674]], "relaxed_in": "r²SCAN+rVV10", "starting_structure": "a measured one from the Crystallography Open Database"}, "ground_state": {"method": "r²SCAN+rVV10", "program": "dft", "energy_above_hull_meV_per_atom": 201, "magnetic_order": "none"}, "notes_on_the_results": {"notes": ["Without the coupling, neither edge is a threefold level that lies clear of the other bands, so no split-off energy is given.", "The remaining notes are on the crystal's structure and ground state.", "Its volume ends 5% smaller than in the measured structure from which it began."]}, "run_times": {"this_property": ["r²SCAN single point, 2 runs (60 atoms): 10 s (18 k-points) and 23 s (72 k-points) on 16 vCPUs (AMD EPYC).", "r²SCAN single point with band energies, 3 runs (60 atoms, 18 k-points): from 14 s (bands at 15 k-points) to 30 s (bands at 95 k-points) on 16 vCPUs (AMD EPYC), summing to 66 s.", "r²SCAN+SOC single point with band energies (60 atoms, 18 k-points, with a search for the band edges over many further k-points): 38 s on 16 vCPUs (AMD EPYC).", "Together these used 37 vCPU-minutes."]}}